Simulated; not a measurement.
{"formula": "Ti2Rh2In", "space_group": "P4/mbm", "property": "electric field gradients and quadrupole couplings", "method": {"name": "r²SCAN", "program": "dft", "known_error": "In our tests on 74 crystals, 83 quadrupole couplings of various elements lay typically 10% from the measured ones, and within 25% four times in five, though small ones can be far off."}, "notes": ["The gradients are for atoms at rest. Vzz is the tensor's principal value of largest size. A coupling is the size of eQVzz/h, for the isotope's tabulated quadrupole moment Q (Stone, IAEA, INDC(NDS)-0833, 2021).", "Spin–orbit coupling is left out, which can move the gradients at and beside In. In our tests it moved some heavy elements' by next to nothing, and Bi's in Bi₂Se₃ by over half."], "caution": "Some of these results are doubtful; see the notes after them.", "values": {"sites": {"Ti": {"Vzz_1e21_V_per_m2": 4.42, "asymmetry": 0.6, "isotope": "49Ti", "quadrupole_coupling_size_MHz": 26.4, "highest_NQR_line_MHz": 5.45}, "Rh": {"Vzz_1e21_V_per_m2": -3.43, "asymmetry": 0.55}, "In": {"Vzz_1e21_V_per_m2": 9.46, "asymmetry": 0.0, "Vzz_axis": "along c (towards a neighbouring In)", "isotope": "115In", "quadrupole_coupling_size_MHz": 177, "highest_NQR_line_MHz": 29.4}}}, "structure": {"cell": {"a": 7.385, "c": 2.983}, "sites": [["Ti", "4g", 0.1613, 0.6613, 0], ["Rh", "4h", 0.3665, 0.8665, 0.5], ["In", "2b", 0, 0, 0.5]], "relaxed_in": "r²SCAN", "starting_structure": "a calculated one from the Open Quantum Materials Database"}, "ground_state": {"method": "r²SCAN", "program": "dft", "energy_above_hull_meV_per_atom": 24, "magnetic_order": "none"}, "notes_on_the_results": {"notes": ["By Löwdin's projections, In's p orbital along the axis of Vzz holds 0.73 electrons, and the two across it 0.90 each on average. These counts move charge from anions to cations, so they compare only between sites with like neighbours, and to about 0.03 electron. In our tests an imbalance of under 0.2 electron followed the gradient poorly.", "At Ti and Rh, a coarser mesh of k-points may change the gradient by up to a quarter, or by 0.04 × 10²¹ V/m² where it is small."]}, "run_times": {"this_property": ["r²SCAN single point with electric field gradients (10 atoms, 2,430 k-points): 15 s on 16 vCPUs (AMD EPYC).", "r²SCAN single point with electric field gradients (10 atoms, 1,080 k-points): 28 s on 4 vCPUs (AMD EPYC).", "r²SCAN single point (10 atoms, 550 k-points): 25 s on 4 vCPUs (AMD EPYC).", "Together these used 7.5 vCPU-minutes."]}}